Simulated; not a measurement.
{"formula": "La3Sn2O", "space_group": "Pnma", "property": "Bader charges", "method": {"name": "r²SCAN, with Bader's analysis of the density", "program": "our DFT code", "known_error": "In our tests on over 100 crystals, our DFT code's and VASP's mean charges of an element differed by 0.01 e in the median, and by about 0.3 e at most, in perchlorates, where our DFT code's match a calculation with all the electrons."}, "notes": ["Sites are numbered by element in the order of the structure's list, and are given only where an element's atoms differ by 0.05 e or more.", "A Bader charge is not an oxidation state: in a salt it's usually smaller, and in an alloy it also counts how the atoms share the space.", "Our own script averages the atoms' charges, and gives any maximum of the density on a bond between two like atoms of a non-metal or metalloid to those atoms.", "Electrons between the atoms, as in an electride, count as an atom's unless the density has a maximum there.", "The values leave out spin–orbit coupling."], "structure": {"cell": {"a": 9.415, "b": 4.304, "c": 18.276}, "sites": [["La", "4c", 0.0234, 0.25, 0.1083], ["La", "4c", 0.1385, 0.25, 0.5786], ["La", "4c", 0.3237, 0.25, 0.767], ["Sn", "4c", 0.2482, 0.25, 0.9546], ["Sn", "4c", 0.4172, 0.25, 0.2167], ["O", "4c", 0.3655, 0.25, 0.6351]], "relaxed_in": "r²SCAN", "starting_structure": "a calculated one from the Alexandria database"}, "values": {"mean_charges_e": {"La": 1.6, "Sn": -1.7, "O": -1.39}, "charges_of_unlike_sites_e": {"La1": 1.72, "La2": 1.55, "La3": 1.53, "Sn1": -1.67, "Sn2": -1.74}, "mean_basin_volumes_Å3": {"La": 25.0, "Sn": 47.6, "O": 14.8}}, "ground_state": {"method": "r²SCAN", "program": "our DFT code", "energy_above_hull_meV_per_atom": 74, "magnetic_order": "none"}, "run_times": {"this_property": ["Our DFT code, r²SCAN single point with Bader charges (24 atoms, 128 k-points): 35 s on 16 vCPUs (AMD EPYC)."]}}